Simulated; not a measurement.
{"formula": "CrVMoO7", "space_group": "P-1", "property": "effective masses", "method": {"name": "r²SCAN+U without spin–orbit coupling or phonons, as the bare bands' conductivity masses, averaged over each edge's carriers at 300 K", "program": "The DFT code and BoltzTraP2 26.3.1"}, "notes": ["A carrier's mass is the harmonic mean over directions.", "The distance to the next band is the least at one k-point, among the states within 0.1 eV of the edge.", "The moments are held in their order, which a real crystal may have lost at 300 K. Another order, even of nearly the same energy, can halve or double a heavy mass.", "These masses can depend strongly on the U, and with the same U two codes differed by a quarter in one of our tests. Real carriers in such a crystal may hop as small polarons, which are left out.", "The remaining notes are on the crystal's structure and ground state.", "In our tests on oxides, the gap in r²SCAN with a U missed measured ones by 0.5 eV on average, and was about as often too wide as too narrow.", "r²SCAN+U can choose the wrong magnetic order, or give one to a crystal that really has none."], "caution": "Some of these results are doubtful; see the notes after them.", "values": {"electron_mass_mₑ": 7.5, "electron_masses_by_direction_mₑ": {"at 48° from b": 4.3, "at 29° from the normal to the bc plane": 8.6, "at 43° from c": 21}, "electron_density_of_states_mass_mₑ": 8.7, "effective_density_of_conduction_states_at_300_K_per_cm3": 6.4e+20, "distance_to_the_next_conduction_band_of_its_spin_eV": 0.01, "hole_mass_mₑ": 13, "hole_masses_by_direction_mₑ": {"at 42° from the normal to the ac plane": 9.4, "at 37° from b": 14, "at 33° from a": 18}, "hole_density_of_states_mass_mₑ": 7.0, "effective_density_of_valence_states_at_300_K_per_cm3": 4.7e+20, "distance_to_the_next_valence_band_of_its_spin_eV": 0.01}, "structure": {"cell": {"a": 5.522, "b": 6.608, "c": 7.867, "alpha": 83.85, "beta": 90.49, "gamma": 78.25}, "sites": [["Cr", "2i", 0.1732, 0.3124, 0.0951], ["V", "2i", 0.3112, 0.7604, 0.164], ["Mo", "2i", 0.2875, 0.7898, 0.6091], ["O", "2i", 0.0591, 0.6822, 0.7181], ["O", "2i", 0.108, 0.6234, 0.0745], ["O", "2i", 0.2062, 0.0123, 0.1119], ["O", "2i", 0.2092, 0.0539, 0.5972], ["O", "2i", 0.3366, 0.7034, 0.3926], ["O", "2i", 0.4105, 0.3093, 0.9149], ["O", "2i", 0.437, 0.2911, 0.2649]], "relaxed_in": "r²SCAN+U (U = 1 eV on Cr, 1 eV on V and 2.7 eV on Mo)", "starting_structure": "a measured one from the Crystallography Open Database"}, "ground_state": {"method": "r²SCAN+U", "program": "dft", "energy_above_hull_meV_per_atom": 5, "magnetic_order": "antiferromagnetic"}, "notes_on_the_results": {"notes": ["The magnetic cell is twice as large as the crystal's primitive cell. That folds the bands, so the next band can be the same one, brought from another wavevector."], "on_the_method": {"known_error": "We have no test on magnets or on bands as narrow as its electrons' and holes', whose masses depend strongly on the functional and the U, and whose real carriers often hop as small polarons."}}, "run_times": {"this_property": ["r²SCAN+U single point with band energies, 9 runs (40 atoms, 80 k-points, spin-polarised): from 62 s (bands at 1 k-point) to 5.5 min (bands at 160 k-points) on 16 vCPUs, summing to 33 min.", "BoltzTraP2, band interpolation and Boltzmann transport (40 atoms, 26 bands, 498 irreducible k-points): 14 s on 4 vCPUs (AMD EPYC).", "Together these used 8.9 vCPU-hours."]}}